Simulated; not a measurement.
{"formula": "AgIn(SeO4)2", "space_group": "C2/m", "property": "Seebeck coefficient against doping and temperature", "of": {"carriers": "holes"}, "method": {"name": "Boltzmann equation at a constant relaxation time, on r²SCAN's bands with spin–orbit coupling", "program": "The DFT code and BoltzTraP2 26.3.1", "known_error": "In our only tests with gaps over 1 eV in r²SCAN, on three oxides and TiCoSb, whose gaps reach 2.2 eV, it fell short of all 14 measured coefficients, typically by a third."}, "notes": ["BoltzTraP2 interpolated the bands from 186 k-points that symmetry leaves distinct, and misses further points near the edges by about 1 meV.", "Each mass is that of one parabolic band with as many holes and the same conductivity or Seebeck coefficient.", "The values without an axis are for grains of all orientations side by side. In so low a symmetry the axes are the conductivity's principal ones, which are found anew at each doping and temperature.", "While one sign of carrier conducts, the coefficient depends on how the relaxation time changes with energy, and not on its length. The second set of values has scattering in proportion to the density of states, which in doped crystals missed measurements by more, nearly always falling short, and sometimes had the wrong sign.", "Doping only moves the Fermi level in the static crystal's bands, which is crude at 10²¹ per cm³. Phonon drag and polarons are left out, and whether the crystal can be so doped or so heated isn't calculated.", "The remaining notes are on the crystal's structure and ground state.", "r²SCAN puts Cu's and Ag's filled d levels too high, so such a compound's gap is typically 0.8 to 1.5 eV too narrow, and can close."], "caution": "Some of these results are doubtful; see the notes after them.", "structure": {"cell": {"a": 8.428, "b": 5.609, "c": 7.409, "beta": 89.22}, "sites": [["Ag", "2a", 0, 0, 0], ["In", "2c", 0, 0, 0.5], ["Se", "4i", 0.3625, 0, 0.2715], ["O", "4i", 0.2494, 0, 0.4555], ["O", "4i", 0.273, 0, 0.0809], ["O", "8j", 0.021, 0.2602, 0.715]], "relaxed_in": "r²SCAN", "starting_structure": "a calculated one, made by putting other elements into a structure from the Materials Project or the Crystallography Open Database and relaxing it with the learned potential PET-OMat"}, "values": {"net_doping_per_cm3": [1e+18, 1e+19, 1e+20, 1e+21], "seebeck_coefficient_microvolt_per_K": {"300 K": [760, 562, 363, 162], "600 K": [794, 596, 397, 195], "900 K": [745, 616, 418, 216]}, "seebeck_coefficient_with_scattering_by_density_of_states_microvolt_per_K": {"300 K": [750, 552, 353, 155], "600 K": [798, 600, 401, 201], "900 K": [-565, 577, 430, 231]}, "seebeck_coefficient_by_axis_microvolt_per_K": {"best conducting": {"300 K": [777, 579, 380, 179], "600 K": [804, 606, 407, 204], "900 K": [773, 620, 422, 220]}, "second": {"300 K": [738, 539, 340, 136], "600 K": [772, 574, 375, 171], "900 K": [726, 596, 398, 197]}, "third": {"300 K": [763, 565, 366, 163], "600 K": [819, 621, 423, 225], "900 K": [592, 662, 466, 269]}}, "conductivity_over_relaxation_time_1e18_per_ohm_m_s": {"300 K": [0.0042, 0.042, 0.41, 3.7], "600 K": [0.0027, 0.027, 0.27, 2.4], "900 K": [0.0021, 0.02, 0.2, 1.8]}, "conductivity_over_relaxation_time_by_axis_1e18_per_ohm_m_s": {"best conducting": {"300 K": [0.0068, 0.068, 0.67, 6.4], "600 K": [0.0049, 0.049, 0.49, 4.6], "900 K": [0.0038, 0.037, 0.37, 3.5]}, "second": {"300 K": [0.0051, 0.051, 0.5, 4.2], "600 K": [0.0027, 0.027, 0.27, 2.4], "900 K": [0.0019, 0.018, 0.18, 1.6]}, "third": {"300 K": [0.00064, 0.0064, 0.063, 0.58], "600 K": [0.00045, 0.0045, 0.045, 0.42], "900 K": [0.00046, 0.0039, 0.039, 0.38]}}, "undoped_seebeck_coefficient_microvolt_per_K": {"900 K": -757}, "undoped_seebeck_coefficient_with_scattering_by_density_of_states_microvolt_per_K": {"900 K": -763}, "undoped_seebeck_coefficient_by_axis_microvolt_per_K": {"best conducting": {"900 K": -728}, "second": {"900 K": -768}, "third": {"900 K": -787}}, "undoped_conductivity_over_relaxation_time_1e18_per_ohm_m_s": {"900 K": 0.0022}, "undoped_conductivity_over_relaxation_time_by_axis_1e18_per_ohm_m_s": {"best conducting": {"900 K": 0.0028}, "second": {"900 K": 0.0021}, "third": {"900 K": 0.0018}}, "undoped_carriers_of_each_sign_per_cm3": {"900 K": 3.4e+16}, "fermi_level_below_the_valence_band_top_eV": {"300 K": [-0.19, -0.13, -0.07, 0.0], "600 K": [-0.41, -0.29, -0.17, -0.04], "900 K": [-0.65, -0.47, -0.29, -0.1]}, "conductivity_mass_in_electron_masses": {"300 K": [6.8, 6.8, 6.8, 7.5], "600 K": [10, 10, 11, 12], "900 K": [14, 14, 14, 16]}, "seebeck_mass_in_electron_masses": {"300 K": [7.9, 7.9, 7.8, 6.8], "600 K": [5.1, 5.1, 5.1, 4.6], "900 K": [4.0, 4.0, 4.0, 3.7]}, "highest_power_factor_over_relaxation_time_1e10_W_per_m_K2_s": {"300 K": 10, "600 K": 9.3, "900 K": 8.5}, "doping_at_that_power_factor_per_cm3": {"300 K": 7e+20, "600 K": 9e+20, "900 K": 1e+21}, "seebeck_coefficient_at_that_power_factor_microvolt_per_K": {"300 K": 193, "600 K": 202, "900 K": 216}, "gap_of_these_bands_eV": 1.45}, "ground_state": {"method": "r²SCAN", "program": "dft", "energy_above_hull_meV_per_atom": 1, "magnetic_order": "none"}, "notes_on_the_results": {"notes": ["The undoped crystal's own electrons and holes change the coefficient by 10 μV/K or more up to 10¹⁸ per cm³ at 900 K, and the second set's often at heavier doping and lower temperature too. Those values hang on the gap, and on giving electrons and holes the same relaxation time. r²SCAN usually makes a gap too narrow. HSE06 gives these bands a gap of 2.76 eV.", "The holes are so heavy that they may hop rather than move in bands, which the calculation assumes.", "The bands have a gap of 1.45 eV, against a gap of 1.50 eV without spin–orbit coupling.", "Within 0.3 eV of their top, the valence bands have maxima at the zone-boundary point k = (0.5, 0.5, 0) (one valley) and at Γ (one valley, 0.24 eV lower). Here k is in the reciprocal axes of the conventional cell. Valleys with a barrier of under 15 meV between them count as one.", "The undoped values hang on the gap, and the coefficient above all on the assumption that electrons and holes have the same relaxation time. At 900 K they hold only for a perfect crystal, since a real one's defects can outnumber so few carriers. At 900 K the coefficient can be tens of μV/K off, since the sums count no state over 18 kT from the Fermi level. At 300 and 600 K the gap is too wide for the sums to give them.", "The highest power factor is sought among the dopings of 10¹⁷ to 10²¹ per cm³ that give the coefficient the carriers' own sign, and leave the Fermi level within 0.5 eV of the gap. At 900 K it is still rising at one of those limits."]}, "run_times": {"this_property": ["r²SCAN+SOC single point with band energies, 3 runs (12 atoms, 48 k-points): from 12 s (bands at 46 k-points) to 24 s (bands at 108 k-points) on 16 vCPUs (AMD EPYC), summing to 51 s.", "BoltzTraP2, band interpolation and Boltzmann transport (12 atoms, 5 bands, 186 irreducible k-points): 3 s on 4 vCPUs (AMD EPYC).", "BoltzTraP2, band interpolation and search for valleys (12 atoms, 5 bands, 186 irreducible k-points): 4 s on 4 vCPUs (AMD EPYC).", "Together these used 14 vCPU-minutes."]}}